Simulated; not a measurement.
{"formula": "RuAl", "space_group": "Pm-3m", "property": "the elastic constants, and the bulk, shear and Young's moduli", "method": {"name": "small strains, starting from the crystal as relaxed in PBE+D3", "program": "our DFT code", "run_in": "PBE+D3", "as_run": ["Our DFT code strained the relaxed crystal, in PBE+D3."], "in_general": "The cell is strained slightly along each independent direction, its atoms are relaxed, and the elastic constants are read from the stresses, in the ground state's own method and magnetic order. The moduli are Hill's means for a dense polycrystal at 0 K. They say how a perfect crystal gives at first, and nothing of when it yields or breaks. Our DFT code, VASP or ABINIT gives the forces and stresses, and our own scripts fit the constants to them. Outside our DFT code they also relax the atoms, and they correct VASP's stress for its cutoff."}, "notes": ["Our DFT code strained the relaxed crystal, in PBE+D3."], "values": {"bulk_modulus_in_GPa": 221, "shear_modulus_in_GPa": 117, "Young's_modulus_in_GPa": 298}, "structure": {"cell": {"a": 2.973}, "sites": [["Ru", "1a", 0, 0, 0], ["Al", "1b", 0.5, 0.5, 0.5]], "relaxed_in": "PBE+D3", "starting_structure": "a measured one from the Crystallography Open Database"}, "notes_on_the_results": {"notes": ["Elastic constants in GPa (atoms relaxed under strains of about 2%): C₁₁ = 343, C₁₂ = 160, C₄₄ = 138.", "A polycrystal, by Hill's mean: bulk modulus 221 GPa, shear modulus 117 GPa, Young's modulus 298 GPa, Poisson's ratio 0.27."]}, "run_times": {"this_calculation": ["Our DFT code, PBE+D3 relaxation in a fixed cell for the elastic constants, 2 runs (2 atoms, 27×27×27 k-mesh, 1 step): 4 s each on 16 vCPUs (AMD EPYC)."]}}